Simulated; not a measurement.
{"formula": "Rb2GeTeSe2", "space_group": "C2/m", "property": "Bader charges", "method": {"name": "r²SCAN+rVV10, with Bader's analysis of the density", "program": "our DFT code", "known_error": "In our tests on over 100 crystals, our DFT code's and VASP's mean charges of an element differed by 0.01 e in the median, and by about 0.3 e at most, in perchlorates, where our DFT code's match a calculation with all the electrons."}, "notes": ["Sites are numbered by element in the order of the structure's list, and are given only where an element's atoms differ by 0.05 e or more.", "A Bader charge is not an oxidation state: in a salt it's usually smaller, and in an alloy it also counts how the atoms share the space.", "Our own script averages the atoms' charges, and gives any maximum of the density on a bond between two like atoms of a non-metal or metalloid to those atoms.", "The values leave out spin–orbit coupling.", "The remaining notes are on the crystal's structure and ground state.", "The gap in r²SCAN+rVV10 is typically 20 to 30% too narrow, by our tests."], "structure": {"cell": {"a": 13.995, "b": 7.244, "c": 10.255, "beta": 124.62}, "sites": [["Rb", "4i", 0.08, 0, 0.3658], ["Rb", "4i", 0.2823, 0, 0.1549], ["Ge", "4i", 0.3823, 0, 0.8158], ["Te", "4i", 0.3995, 0, 0.5836], ["Se", "4g", 0, 0.2515, 0], ["Se", "4i", 0.2013, 0, 0.7697]], "relaxed_in": "r²SCAN+rVV10", "starting_structure": "a calculated one from the Open Quantum Materials Database"}, "values": {"mean_charges_e": {"Rb": 0.81, "Ge": 0.87, "Te": -0.73, "Se": -0.88}, "charges_of_unlike_sites_e": {"Se1": -0.8, "Se2": -0.95}, "mean_basin_volumes_Å3": {"Rb": 30.0, "Ge": 17.4, "Te": 53.0, "Se": 41.7}}, "ground_state": {"method": "r²SCAN+rVV10", "program": "our DFT code", "energy_above_hull_meV_per_atom": 5, "magnetic_order": "none"}, "run_times": {"this_property": ["Our DFT code, r²SCAN+rVV10 single point with Bader charges (12 atoms, 100 k-points): 21 s on 16 vCPUs (Intel Xeon)."]}}